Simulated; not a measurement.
{"formula": "Ti5Ta2Rh", "space_group": "Fmm2", "property": "orbital make-up of the electronic states", "method": {"name": "r²SCAN, with Löwdin's projections of the states", "program": "our DFT code", "known_error": "In our tests on 61 crystals, our DFT code and VASP agreed within 0.05 eV on a centre and 1 point on a share nine times in ten, but another choice of orbitals often changes a share by 10 to 60% of itself, and typically moves a centre by 0.1 eV, or by 0.3 for an early metal's d and 0.7 for a metal's p."}, "notes": ["Our DFT code projects the states on free atoms' orbitals, made orthogonal by Löwdin's method, and our own script averages over energy, so counts and shares are approximate.", "A shell's centre is the mean energy of the middle 80% of its filled states, over all its element's atoms, and its marks are the means around their 10% and 90% points. Its count includes its share of the bonds, so a formally empty shell has one too.", "Energies are from the Fermi level, and states are counted down to −12 eV, or −17 for Ti 3d and Ta 5d. A shell may have gaps between its marks, so its centre is a mean and needn't be a level. Weight in a distant band can pull a mark far out, and the centre too.", "Densities of states are of both spins, and are converged to about 5%, except beside narrow peaks and in dips. Those at the Fermi level are averaged over about 0.1 eV, so beside a steep edge they take in its tail.", "The rest of the states lies in shells that aren't named, such as most elements' outer s, or in no orbital, as between the atoms. Most metals' empty p shells aren't projected on, so their neighbours' counts and shares take in part of that weight.", "These states are calculated without spin–orbit coupling, which would split Ta 5d."], "values": {"filled_shells": {"Ti 3d": {"electrons_per_atom": 2.9, "centre_eV": -1.42, "lower_mark_eV": -3.3, "upper_mark_eV": -0.3}, "Ta 5d": {"electrons_per_atom": 4.3, "centre_eV": -1.6, "lower_mark_eV": -3.4, "upper_mark_eV": -0.3}, "Rh 4d": {"electrons_per_atom": 8.2, "centre_eV": -2.91, "lower_mark_eV": -3.8, "upper_mark_eV": -1.5}}, "states_at_the_fermi_level_per_eV_per_atom": 1.28, "mean_states_per_eV_per_atom_in_ranges_from_the_fermi_level": {"−1.5 to 0 eV": 1.27, "−0.3 to 0 eV": 1.22, "0 to 0.3 eV": 1.13, "0 to 1.5 eV": 1.09}, "shares_at_the_fermi_level_percent": {"Ti 3d": 56, "Ta 5d": 26, "Rh 4d": 3, "the rest": 15}, "states_at_the_fermi_level_per_eV_per_atom_of_its_element": {"Ti 3d": 1.14, "Ta 5d": 1.32, "Rh 4d": 0.35}}, "structure": {"cell": {"a": 6.464, "b": 8.964, "c": 9.154}, "sites": [["Ti", "4a", 0, 0, 0], ["Ti", "8b", 0.25, 0.25, 0.0317], ["Ti", "8d", 0.2383, 0, 0.2722], ["Ta", "8c", 0, 0.2365, 0.7868], ["Rh", "4a", 0, 0, 0.5258]], "relaxed_in": "r²SCAN", "starting_structure": "a calculated one from the Alexandria database"}, "ground_state": {"method": "r²SCAN", "program": "our DFT code", "energy_above_hull_meV_per_atom": 122, "magnetic_order": "none"}, "notes_on_the_results": {"notes": ["Within 1.5 eV of the Fermi level the density of states, per eV and atom and averaged over about 0.1 eV, is highest (1.89) at −0.75 eV. It stays above half of that from −1.18 to +0.68 eV. Within 1.5 eV of the Fermi level it is lowest (0.60) at the lower end of that range."]}, "run_times": {"this_property": ["Our DFT code, r²SCAN single point with density of states (8 atoms, 8×8×8 k-mesh, 15×15×15 k-mesh for the density of states): 31 s on 16 vCPUs (AMD EPYC)."]}}